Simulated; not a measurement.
{"fragment": "SiH2I2", "formula": "SiH2I2", "covered_by": "Br*, 8 in the cell, or 6.5 a nm²", "face": "tetragonal MoSi₂(112)", "about": "Part of a network of reactions for the thermal atomic layer deposition of MoSi2 on itself. The slab was cut from the crystal at rev-vdW-DF2's lattice (a = 3.215, c = 7.867 Å), and is 8.3 Å thick, with its lowest 57% of atoms held and Si outermost. In rev-vdW-DF2 it had the lowest surface energy of 19 endings of 9 low-index faces that aren't polar, each in its smallest cell, at chemical potentials midway between those of the film's equilibria with its two neighbouring solids. In rev-vdW-DF2's tests of this slab with Cl, CO and an adatom, a finer k-mesh than the energies' moved an energy of adsorption by up to 0.02 eV (1.8%), a wider cell (where the site was the same) by 0.03 eV (2.3%), and more held layers by 0.09 eV (7.4%), where the percentages are of those energies' mean size. Its outer atoms shift off their symmetric places, in patterns that lie within 0.02 eV a cell of one another. The film is taken to be this form of the crystal, though it may grow in another, or be amorphous.", "method": "Plane-wave PAW DFT in our DFT code. rev-vdW-DF2 made the structures and vibrations, from starts that learned potentials proposed, and r²SCAN+rVV10, optB88-vdW and RPBE are single points on those structures. optB88-vdW is close kin to rev-vdW-DF2, so their agreement shows little. RPBE has no dispersion, so it binds large fragments too weakly, to the slab and to each other. A star marks what is adsorbed. Energies are electronic, with no zero-point energy unless they say so. PET-MAD ran with D3 dispersion. The slab is Mo24Si60, with its lowest 48 atoms held, in a cell of 1.24 nm² by 27.5 Å, with a dipole correction. Its k-mesh is 2×2 shifted for structures and 3×3 for energies, which are extrapolated from a Gaussian smearing of 0.2 eV. Each energy had a search for lower electronic states. rev-vdW-DF2's also tested for a magnet, and the other methods have spin only where it found one. In a bond or a structure the slab's atoms are marked (s) and the layer's (l), and z is from the slab's highest atom under the layer alone. Atoms count as bonded within 1.22 times the sum of their covalent radii plus 0.1 Å, and hollows of different stacking aren't told apart. Wavenumbers are with the slab held still, so by the reduced mass the stretch of a bond to one of its atoms is too low, by up to about half where that atom is much the lighter. The layer is held still too, so the stretch of a heavy atom's bond to one of its light atoms can be several times too low. The layer's copies are spectators, and whatever the equation names is added to them. Every structure has that same count, which stay whole on the slab but are arranged anew, and its energy is taken against the layer alone, as its own search arranged it, which needn't be the lowest way. What is added can squeeze the spectators into the rest of a small cell, which can cost more than on a wide face at this coverage. Only a metal atom that is added, bare or in a complex, may bond to spectators, and not if one of its ligands is their like. Any other bond to one counts as another species, and so as another step. Whether such a layer would form, or last at a process's temperature, isn't tested here.", "the_layer_alone_in_rev-vdW-DF2": {"copies_by_their_bonds": {"Br to 1 Si": 6, "Br to 1 Mo and 1 Si": 2}, "it_rebuilds_the_face": "It moves atoms of the slab by up to about 0.9 Å."}, "known_errors": ["Against 9 binding energies of H, O and small molecules on Ru, Rh and Ir, derived from measurements, the mean absolute error was 0.33 eV (29% of the mean size) in rev-vdW-DF2, 0.49 (43%) in r²SCAN+rVV10, 0.33 (29%) in optB88-vdW and 0.29 (25%) in RPBE. In rev-vdW-DF2, all of them were too strong. RPBE's error is mostly that of NH₃ and two alkanes, which it binds too weakly or not at all. In rev-vdW-DF2, 7 differences between them of over 0.2 eV (0.61 on average) were 25% off, and 100% had the right sign. So rev-vdW-DF2 missed our pass mark (0.2 eV and 25%, with differences under 50% off and 85% right in sign). Trends between faces are barely tested. No measured case had a halogen, a precursor or a large ligand, or was on Mo or a compound.", "That check is of clean faces. Among spectators only two values were checked, water's binding among O on Ru and CO's barrier to burning among O on Rh (with 0.44 of a layer, against the measured 0.5), and the mean absolute error was 0.18 eV (20% of the mean size) in rev-vdW-DF2, 0.33 (37%) in r²SCAN+rVV10, 0.18 (21%) in optB88-vdW and 0.27 (30%) in RPBE. These are too few for a pass.", "A lower arrangement may exist. A fragment that is no step's reactant has seldom had such a start.", "Of 161 random states and tops on covered faces, a search twice as long from another seed found one lower by over 0.1 eV for 29 (18%), by 1.12 eV at most, and only a higher one for 25. It found one for 1 of the 2 that had none.", "In 14 random cases with no spin in the narrower cells, VASP's r²SCAN+rVV10 gave the saddles' heights over their two ends within 0.008 eV of this program's on average (1.0% of their mean size), and 0.04 eV at worst."], "search": "The learned potential PET-MAD relaxed 112 starts, and then 64 changes to the lowest. The starts brought the free molecule down onto the layer or into a hole in it, or took its poses from the clean face, so a lower form may lie behind a barrier. Some were set aside, as one of the slab's atoms left its site (3 starts). Another learned potential relaxed the lowest again. DFT relaxed 4 of the proposed structures.", "reaction": "SiH2I2(g) → SiH2I2*", "its_energy_eV": {"covered": {"rev-vdW-DF2": -0.47, "r²SCAN+rVV10": -0.5, "optB88-vdW": -0.62, "RPBE": 0.28, "range": "0.90 eV, 193% of their mean size (0.15 eV without RPBE)", "signs": "differ, but only by RPBE's"}, "clean": {"rev-vdW-DF2": -0.64, "r²SCAN+rVV10": -0.65, "optB88-vdW": -0.71, "RPBE": 0.17}}, "rise_from_the_clean_face_eV": {"rev-vdW-DF2": 0.17, "r²SCAN+rVV10": 0.14, "optB88-vdW": 0.09, "RPBE": 0.1, "range": "0.08 eV, 64% of their mean size (0.08 eV without RPBE)", "signs": "agree"}, "in_rev-vdW-DF2": {"bonded": "it lies clear of the slab", "bonded_on_the_clean_face": "no bond to the slab", "bonds_to_the_slab_Å": "none, and the nearest contact is 3.57 Å", "own_bonds_Å": {"I1–Si2": 2.46, "Si2–H3": 1.49, "Si2–H4": 1.48, "Si2–I5": 2.46}, "bader_charge_e": 0.02, "bader_charges_e": {"I1": -0.5, "Si2": 2.27, "H3": -0.62, "H4": -0.62, "I5": -0.5}, "work_function_eV": {"the_layer_alone": 5.46, "with_it": 5.56}, "wavenumbers_cm-1": "13 16 24 27 37 80 93 307 370 498 650 750 874 2166 2201", "to_the_nearest_spectators_Å": ["Si2–Br(l) 3.67", "Si2–Br(l) 3.81", "I1–Br(l) 3.91"], "structure_Å": "I1 0.00 0.00 5.49; Si2 -1.90 -0.82 4.17; H3 -1.54 -0.78 2.73; H4 -3.08 0.02 4.51; I5 -2.41 -3.16 4.74; Br(l) -5.00 -1.11 2.23; Br(l) -1.01 2.31 2.18; Br(l) 1.87 -0.91 2.18"}, "notes_on_the_results": {"doubts": ["SiH2I2*, with the layer, moves an atom of the slab by about 0.91 Å, so it doesn't simply lie on the face as that was cut."]}, "run_times": ["a search for a fragment's layers with the learned potential PET-MAD (102 atoms): 2,178 s on 16 vCPUs (AMD EPYC).", "anneals by molecular dynamics, and relaxations with a learned potential, and not DFT (92 atoms): 84 s on one shared H100.", "relaxations with a learned potential, and not DFT, 2 runs (92 to 97 atoms): 1 to 2 s each on one shared H100.", "rev-vdW-DF2 relaxation of a slab in our DFT code, 8 runs (92 to 97 atoms): 58 to 236 s each on 16 vCPUs (AMD EPYC, Intel Xeon).", "rev-vdW-DF2 single point on a slab in our DFT code, with a search for lower electronic states, 4 runs (92 to 97 atoms): 41 to 761 s each on 16 vCPUs (AMD EPYC, Intel Xeon).", "a search for a fragment's poses with the learned potential PET-MAD (89 atoms): 543 s on 16 vCPUs (AMD EPYC).", "a search for a fragment's poses among spectators with the learned potential PET-MAD (97 atoms): 468 s on 16 vCPUs (Intel Xeon).", "r²SCAN+rVV10 single point on a slab in our DFT code, with a search for lower electronic states, 2 runs (92 to 97 atoms): 133 to 207 s each on 16 vCPUs (AMD EPYC, Intel Xeon).", "optB88-vdW single point on a slab in our DFT code, with a search for lower electronic states, 2 runs (92 to 97 atoms): 35 to 49 s each on 16 vCPUs (AMD EPYC).", "RPBE single point on a slab in our DFT code, with a search for lower electronic states, 2 runs (92 to 97 atoms): 52 to 58 s each on 16 vCPUs (AMD EPYC, Intel Xeon).", "rev-vdW-DF2 force constants of an adsorbate by finite differences in our DFT code (97 atoms): 402 s on 16 vCPUs (AMD EPYC)."]}